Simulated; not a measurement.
{"formula": "CaPdZnSn2", "space_group": "I-4m2", "property": "orbital make-up of the electronic states", "method": {"name": "r²SCAN, with Löwdin's projections of the states", "program": "our DFT code", "known_error": "In our tests on 61 crystals, our DFT code and VASP agreed within 0.05 eV on a centre and 1 point on a share nine times in ten, but another choice of orbitals often changes a share by 10 to 60% of itself, and typically moves a centre by 0.1 eV, or by 0.3 for an early metal's d and 0.7 for a metal's p."}, "notes": ["Our DFT code projects the states on free atoms' orbitals, made orthogonal by Löwdin's method, and our own script averages over energy, so counts and shares are approximate.", "A shell's centre is the mean energy of the middle 80% of its filled states, over all its element's atoms, and its marks are the means around their 10% and 90% points. Its count includes its share of the bonds, so a formally empty shell has one too.", "In our tests against measurement (in arXiv:1505.05245 and arXiv:2007.11150), r²SCAN put the d states of Zn and Cd 1.6 to 3.2 eV too high.", "Energies are from the Fermi level, and states are counted down to −12 eV, or −17 for Zn 3d, Sn 5s and Sn 5p. A shell may have gaps between its marks, so its centre is a mean and needn't be a level. Weight in a distant band can pull a mark far out, and the centre too.", "Densities of states are of both spins, and are converged to about 5%, except beside narrow peaks and in dips. Those at the Fermi level are averaged over about 0.1 eV, so beside a steep edge they take in its tail.", "The rest of the states lies in shells that aren't named, such as most elements' outer s, or in no orbital, as between the atoms. Most metals' empty p shells aren't projected on, so their neighbours' counts and shares take in part of that weight.", "The empty d shell of Ca is projected on for the shares, and not for the counts.", "The d shell of Ca is wide enough to take in part of the neighbours' states, so its weight at the Fermi level can be too high.", "These states are calculated without spin–orbit coupling, which would split Sn 5p."], "values": {"filled_shells": {"Pd 4d": {"electrons_per_atom": 9.4, "centre_eV": -3.07, "lower_mark_eV": -4.2, "upper_mark_eV": -1.5}, "Zn 3d": {"electrons_per_atom": 10.0, "centre_eV": -7.65, "lower_mark_eV": -8.0, "upper_mark_eV": -7.3}, "Sn 5s": {"electrons_per_atom": 1.5, "centre_eV": -7.72, "lower_mark_eV": -9.6, "upper_mark_eV": -2.4}, "Sn 5p": {"electrons_per_atom": 3.4, "centre_eV": -2.77, "lower_mark_eV": -6.1, "upper_mark_eV": -0.5}}, "states_at_the_fermi_level_per_eV_per_atom": 0.36, "mean_states_per_eV_per_atom_in_ranges_from_the_fermi_level": {"−1.5 to 0 eV": 0.49, "−0.3 to 0 eV": 0.41, "0 to 0.3 eV": 0.29, "0 to 1.5 eV": 0.23}, "shares_at_the_fermi_level_percent": {"Sn 5p": 51, "Ca 3d": 16, "Pd 4d": 16, "Sn 5s": 5, "Zn 3d": 1, "the rest": 11}, "states_at_the_fermi_level_per_eV_per_atom_of_its_element": {"Ca 3d": 0.29, "Pd 4d": 0.28, "Zn 3d": 0.013, "Sn 5s": 0.046, "Sn 5p": 0.46}}, "structure": {"cell": {"a": 4.445, "c": 11.523}, "sites": [["Ca", "2a", 0, 0, 0], ["Pd", "2c", 0, 0.5, 0.25], ["Zn", "2d", 0, 0.5, 0.75], ["Sn", "4e", 0, 0, 0.3779]], "relaxed_in": "r²SCAN", "starting_structure": "a guess, made by putting other elements into a known structure and scaling its cell"}, "ground_state": {"method": "r²SCAN", "program": "our DFT code", "energy_above_hull_meV_per_atom": 82, "magnetic_order": "none"}, "notes_on_the_results": {"notes": ["Within 1.5 eV of the Fermi level the density of states, per eV and atom and averaged over about 0.1 eV, is highest (0.59) at −1.10 eV. Within 1.5 eV of the Fermi level it is lowest (0.16) at +1.25 eV."]}, "run_times": {"this_property": ["Our DFT code, r²SCAN single point with density of states, 2 runs (5 atoms, 9×9×9 k-mesh, 16×16×16 k-mesh for the density of states): 44 s each on 4 vCPUs (AMD EPYC).", "Of these, the runs added for the analysis of the shells (methods run: r²SCAN) used 2.9 vCPU-minutes.", "Of these, the runs added for the analysis of the Fermi level (methods run: r²SCAN) used 2.9 vCPU-minutes.", "A calculation may also rest on runs that weren't added for it."]}}